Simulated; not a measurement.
{"formula": "Sc2Pd3Sn2", "space_group": "R3m", "property": "optical response and colour of a metal", "method": {"name": "r²SCAN", "program": "dft", "known_error": "In our tests on 21 metals, its reflectance near 633 nm missed the measured one by 4 percentage points in the median, but by 19 to 28 in copper, TiN and AuAl₂, and in an earlier test by 38 in VN."}, "notes": ["The spectrum is that of independent particles, without local fields or spin–orbit coupling. The free electrons' damping isn't calculated, but taken as 0.1 eV. The transitions between bands are smeared by 0.1 eV, and their lifetimes, which would smooth peaks and dips, are left out.", "A reflectance is a flat surface's at normal incidence, and the colour is that of its mirror reflection in daylight. They and ε are means over polarisations. The film is free-standing and has that mean ε, and the sunlight is AM1.5G. The sphere is far smaller than the wavelength, and a value for a range is a mean over photon energy. The dip is the lowest clear local minimum from 390 to 750 nm, and its place is only rough.", "The lowest plasmon is taken as the first energy at which ε₁ rises through zero with an ε₂ under 2, or under 5 if that zero is sharp. The strongest peak of energy loss can lie far higher. Over 8 eV ε₁ often grazes zero, so the plasmon can be many eV wide, and another zero could have counted. Its energy hasn't been tested against measurement."], "structure": {"cell": {"a": 4.567, "c": 22.297}, "sites": [["Sc", "3a", 0, 0, 0], ["Sc", "3a", 0, 0, 0.4914], ["Pd", "3a", 0, 0, 0.1218], ["Pd", "3a", 0, 0, 0.6206], ["Pd", "3a", 0, 0, 0.8723], ["Sn", "3a", 0, 0, 0.2488], ["Sn", "3a", 0, 0, 0.7443]], "relaxed_in": "r²SCAN", "starting_structure": "a guess, made by putting other elements into another crystal's structure, and relaxing or resizing it with learned potentials"}, "values": {"unscreened_plasma_energy_of_free_electrons_eV": 3.63, "least_unscreened_plasma_energy_over_polarisations_eV": 3.43, "polarisation_of_plasmon_and_onset": "none, as they are those of the mean ε", "lowest_plasmon_eV": 13.13, "interband_onset_eV": null, "reflectance_percent": {"450 nm": 38, "550 nm": 44, "633 nm": 52, "650 nm": 51}, "permittivity_at_633_nm": {"ε1": 2.8, "ε2": 20}, "dip_in_reflectance": {"wavelength_nm": 480, "reflectance_percent": 37}, "interband_ε2": {"0.5 eV": 44, "0.75 eV": 27, "1 eV": 13, "1.25 eV": 13, "1.5 eV": 12, "2 eV": 19, "3 eV": 12, "5 eV": 10}, "colour_CIELAB": {"L*": 73, "a*": 6, "b*": 8, "C*": 10}, "sunlight_absorbed_by_an_opaque_piece_percent": 51, "daylight_through_a_10_nm_film_percent": 33, "width_of_hyperbolic_range_eV": 0.0, "absorption_of_a_small_sphere_in_water_um2_per_um3": {"400 to 700 nm": 15, "700 to 1350 nm": 8.0}, "mean_interband_ε2_from_800_to_2500_nm": 19}, "ground_state": {"method": "r²SCAN", "program": "dft", "energy_above_hull_meV_per_atom": 0, "magnetic_order": "none"}, "notes_on_the_results": {"notes": ["The free electrons' plasma energy is 3.63 eV (3.7 across c and 3.4 along c). The mean ε₁ first rises through zero at 1.19 eV, but with an ε₂ of 13 that is too damped to count as a plasmon. The lowest zero that is sharp, or has little loss, is the plasmon at 13.13 eV.", "Up to 8 eV, the mean ε₂ of the transitions between bands has local peaks of 20 at 1.9 eV and 14 at 3.4 eV. It is already over 1 at 0.3 eV, the lowest energy that is looked at, so no onset is given. A clear window, in which it stays under 1 just above the plasmon, is looked for only where the plasmon lies under 5 eV.", "At 633 nm, by axis, ε is 5.0 + 20i across c and −1.5 + 18i along c. Depending on the polarisation, it reflects 51% across c and 54% along c, a contrast of 3 points.", "Between 0.5 and 5 eV, a small sphere of it in water absorbs with its most prominent peak at 1.13 eV, where its cross-section for each volume is 9.2 μm² per μm³ and ε is −1.3 + 11i for the polarisation that absorbs most. By 5 eV that cross-section has risen further, to 46. The sphere's plasmon needs ε₁ near −3.5 and a small ε₂.", "From 1.92 eV to 2.27 eV, ε₁ is negative for one polarisation and positive for another, and that is the widest of several such stretches. But to count as hyperbolic it has to be larger in size than ε₂ in both, and no such range is 0.05 eV wide. Within that stretch it comes nearest at 2.01 eV, where ε is 2.8 + 20i across c and −2.3 + 16i along c."]}, "run_times": {"this_property": ["r²SCAN single point with independent-particle optics (7 atoms, 500 k-points, 118 bands, k·p interpolation between the k-points): 84 s on 4 vCPUs (AMD EPYC)."]}}